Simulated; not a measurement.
{"formula": "SrCaHfTiO6", "space_group": "F-43m", "property": "electric field gradients and quadrupole couplings", "method": {"name": "r²SCAN", "program": "dft", "known_error": "In our tests on 74 crystals, 83 quadrupole couplings of various elements lay typically 10% from the measured ones, and within 25% four times in five, though small ones can be far off."}, "notes": ["The gradients are for atoms at rest. Vzz is the tensor's principal value of largest size. A coupling is the size of eQVzz/h, for the isotope's tabulated quadrupole moment Q (Stone, IAEA, INDC(NDS)-0833, 2021).", "Spin–orbit coupling is left out, which can move the gradients at and beside Hf. In our tests it moved some heavy elements' by next to nothing, and Bi's in Bi₂Se₃ by over half.", "The remaining notes are on the crystal's structure and ground state.", "In a wide-gap oxide of Ti, V, Nb, Ta, Mo or W, the gap in r²SCAN is typically 0 to 15% below the measured edge of absorption, by our tests."], "values": {"sites": {"Sr": {"Vzz_1e21_V_per_m2": 0.0}, "Ca": {"Vzz_1e21_V_per_m2": 0.0}, "Hf": {"Vzz_1e21_V_per_m2": 0.0}, "Ti": {"Vzz_1e21_V_per_m2": 0.0}, "O": {"Vzz_1e21_V_per_m2": 0.83, "asymmetry": 0.03, "Vzz_axis": "along ⟨110⟩", "isotope": "17O", "quadrupole_coupling_size_MHz": 0.513, "highest_NQR_line_MHz": 0.154}}}, "structure": {"cell": {"a": 7.976}, "sites": [["Sr", "4a", 0, 0, 0], ["Ca", "4b", 0.5, 0.5, 0.5], ["Hf", "4c", 0.25, 0.25, 0.25], ["Ti", "4d", 0.75, 0.75, 0.75], ["O", "24g", 0.5066, 0.25, 0.25]], "relaxed_in": "r²SCAN", "starting_structure": "a calculated one from the Alexandria database"}, "ground_state": {"method": "r²SCAN", "program": "dft", "energy_above_hull_meV_per_atom": 79, "magnetic_order": "none"}, "notes_on_the_results": {"notes": ["Among the atoms of O, Vzz lies along 6 different directions.", "By Löwdin's projections, O's p orbital along the axis of Vzz holds 1.68 electrons, and the two across it 1.67 each on average. These counts move charge from anions to cations, so they compare only between sites with like neighbours, and to about 0.03 electron. In our tests an imbalance of under 0.2 electron followed the gradient poorly."]}, "run_times": {"this_property": ["r²SCAN single point with electric field gradients (10 atoms, 7×7×7 k-mesh): 9 s on 4 vCPUs (AMD EPYC).", "r²SCAN single point (10 atoms, 7×7×7 k-mesh): 12 s on 4 vCPUs (AMD EPYC).", "Together these used 84 vCPU-seconds."]}}